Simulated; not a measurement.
{"film": "amorphous In–Ga–Zn oxide (In:Ga:Zn = 1:2:1)", "defect": "one added H", "method": "Plane-wave PAW DFT in VASP 6.6.1, with the potentials In_d, Ga_d_GW, Zn, O and H, at 450 eV, in a periodic amorphous cell of about 72 metal atoms, made self-consistent at the one k-point (¼, ¼, ¼). Each run begins with a rough one in PBEsol, which in a charged cell gives a BRMIX warning, as it starts from neutral atoms. Every run is a single point at a structure that r²SCAN relaxed in our DFT code, in a cell that a learned potential had quenched. A defect's structure is a minimum from a search about one site. It needn't be the lowest there, nor its charge the stable one. The cell has one defect for about 100 O, and a uniform background cancels any charge. Its O are matched to the perfect film's by the least movement, which also names any vacant site, and a distance from the defect is from the nearest of that site and its H. r²SCAN and LAK are meta-GGAs, and HSE06 is a screened hybrid. A shift is a core electron's binding energy, as XPS sees it, less its element's mean in the perfect cell. An initial-state shift has no hole, and is that of the depth of r²SCAN's 1s level, for the metals too. A shift with the hole comes from the cost in total energy of taking an electron from one atom's O 1s, In 3d, Ga 2p or Zn 2p shell and out of the cell, while the valence electrons relax, without spin, and the atoms and the other core electrons are held. That cost less the 1s level's depth is set against its mean over eight O, or two atoms of that metal, drawn at random from the perfect cell, and the difference is added to the initial-state shift. A defect's cell is aligned with the perfect one on the levels of the half of the atoms that lie furthest from the defect. The atoms described are any hydroxyl's O, the nearest metal to any H on metal and, where electrons are trapped, the nearby metal or pair of metals whose spheres gain most s electrons in r²SCAN. Beside an H, those must also match the metals that hold the electrons in our DFT code. If that leaves no O or no metal, the most changed one is added, which is that within 4 Å whose 1s level the defect moves most, up or down. In, Ga and Zn count as bonded to O within 2.65, 2.35 and 2.5 Å, and to H within 2.45, 2.2 and 2.25, and H to O within 1.3.", "film's_making": "The film is modelled by 8 cubic, periodic and stoichiometric cells of 171 atoms, with no surface and no hydrogen of their own. A learned potential cooled each from a melt, at 10 K/ps from 1,900 to 700 K, at no pressure. r²SCAN relaxed the cells to zero pressure, though a cube keeps a shear stress of about 1 GPa, and aged them: it put a vacancy (neutral, and +2) or a proton at each O, or a hydride beside each metal atom, relaxed, undid that and relaxed again, and kept any form that was over 0.04 eV lower with no O–O or metal–metal bond. A wider search can still find lower ones. A sputtered or ALD film isn't made so, and its structure may differ.", "known_errors": "An initial-state shift can have the wrong sign beside a defect: in our first 450 or so defects, r²SCAN's hole added 0.4 to 1.0 eV at a hydroxyl, and took 0.3 to 1.0 eV from a metal with trapped electrons, 0.2 ± 0.1 from a hydride's metal and 0.1 ± 0.2 from an O beside a vacancy. Beside a charged defect that was alone, with no free carriers, the shifts would be roughly 0.2 eV higher for each positive charge and lower for each negative one, which can be 100% of them, and that isn't added. The few drawn atoms leave the zero of the shifts with a hole unsure by about 0.04 eV, or 8% of a shift of 0.5 eV. In five defects' cells, a cutoff of 600 eV or four k-points moved r²SCAN's shifts by at most 0.01 eV, or 2% of their mean size. Between gases, such shifts were within about 5% of those of PySCF with all electrons, though each metal had only two or three gases. No larger cell was tried, and no second code has repeated a film.", "lab_check": "Against hydroxyls' measured O 1s shifts in eight crystalline hydroxides and oxyhydroxides, r²SCAN's were 14% (0.16 eV) off on average, mostly too small, which passes our bar of 25%. LAK's and HSE06's were 12% off. In amorphous InGaZnO₄, ZnGa₂O₄ and ZnAl₂O₄, seven separations of O 1s from a metal's line, less the same in that metal's own oxide, were 92% (0.23 eV) off in r²SCAN, which misses that bar, though the sources themselves scatter by 0.1 to 0.3 eV. The shifts of metal–metal bonds in GaSe and InSe had the right sign and were 33% too small, but are too few for a test. No shift at a vacancy or a hydride was checked.", "series": "XPS shifts: added H atoms in amorphous In–Ga–Zn oxide (In:Ga:Zn = 1:2:1)", "cell": {"name": "cell 8, site 164", "atoms_with_no_defect": "In18 Ga36 Zn18 O99", "side_Å": 12.93, "film's_density_g/cm³": 5.66}, "charge": "−1", "hydrogen_is": "a hydroxyl", "atoms_within_4_Å_of_the_defect_or_described_below,_by_their_numbers_in_this_cell,_xyz_in_Å": "H 171: 0.00 0.00 0.00; O 163: -0.83 0.19 -0.45; Zn 64: -2.04 -1.04 0.41; Zn 68: 1.25 1.99 -0.50; O 168: 2.44 0.44 -0.46; Zn 71: -0.66 0.56 -2.42; Ga 31: 2.14 -1.25 -1.27; O 152: 0.90 2.34 1.37; O 121: 0.58 -1.42 -2.46; O 129: -1.43 -1.21 2.28; O 160: 1.97 -0.36 2.26; O 84: 0.06 2.33 -1.93; O 164: -1.28 -2.79 -0.59; Ga 33: -2.00 0.42 2.84; O 107: -3.44 0.41 1.13; Ga 40: 3.52 0.22 1.22; Ga 50: -0.63 -2.87 -2.33; O 112: -1.96 2.31 2.25; In 12: 2.45 -2.80 0.79; In 1: 1.25 1.39 3.31; Ga 35: -0.46 3.49 1.83; O 170: -3.41 -1.33 -1.55", "about_this_form": ["The perfect film here is a lower form of the cell, to which the search for this defect led, though the drawn atoms are the first form's.", "Its H is bonded as at charge +1, and metals nearby trap the two further electrons. Except in Ga-rich films with no In, such forms nearly always lie over their site's form at +1 in HSE06, even with the Fermi level at the conduction edge.", "The film doesn't go back once this defect is undone, so its changes include a lasting rearrangement."], "atoms": [{"line": "O 1s of atom 163", "is": "a hydroxyl's O", "neighbours_(and_how_many_O_each_metal_has)": "Zn at 1.93 Å (6 O), Zn at 2.02 Å (5 O); H at 0.967 Å", "from_the_defect_Å": 0.97, "in_the_perfect_film": "Ga at 1.90 Å (4 O), Zn at 2.06 Å (4 O), In at 2.16 Å (6 O), Ga at 2.24 Å (5 O)", "moved_from_there_Å": 2.76, "initial-state_shift_in_r²SCAN_eV": 0.05, "of_which_the_change_from_the_perfect_film_eV": -0.53, "shift_with_the_hole_eV": {"r²SCAN": 0.8, "LAK": 0.93, "HSE06": 0.78}}, {"line": "In 3d of atom 12", "is": "a metal with a share of the trapped electrons", "neighbours": "O at 2.06, 2.14, 2.26 and 2.35 Å; nearest metal Ga at 2.60 Å", "from_the_defect_Å": 3.8, "in_the_perfect_film": "O at 2.05, 2.07, 2.11, 2.14, 2.29 and 2.40 Å; nearest metal Zn at 2.90 Å", "moved_from_there_Å": 0.35, "s_electrons_gained_in_r²SCAN": 0.14, "initial-state_shift_in_r²SCAN_eV": 0.17, "of_which_the_change_from_the_perfect_film_eV": 0.25, "shift_with_the_hole_eV": {"r²SCAN": -0.24, "LAK": -0.26, "HSE06": -0.29}}, {"line": "Ga 2p of atom 31", "is": "a metal with a share of the trapped electrons", "neighbours": "O at 1.89, 1.93 and 1.98 Å; nearest metal In at 2.60 Å", "from_the_defect_Å": 2.78, "in_the_perfect_film": "O at 1.83, 1.84, 1.86, 2.16 and 2.24 Å; nearest metal Ga at 2.98 Å", "moved_from_there_Å": 0.4, "s_electrons_gained_in_r²SCAN": 0.1, "initial-state_shift_in_r²SCAN_eV": 0.43, "of_which_the_change_from_the_perfect_film_eV": 0.02, "shift_with_the_hole_eV": {"r²SCAN": -0.08, "LAK": -0.12, "HSE06": -0.09}}], "other_atoms_within_4_Å": {"columns": "the atom (and its neighbours), its distance from the defect in Å, its initial-state shift in r²SCAN, and the change in that from the perfect film, in eV", "rows": ["Zn 64 (6 O, was 5 O) 2.33 -0.34 -0.75", "Zn 68 (4 O) 2.40 -0.37 0.12", "O 168 (Ga2Zn) 2.52 -0.16 -0.22", "Zn 71 (5 O, was 4 O) 2.57 -0.25 0.12", "O 152 (In2GaZn, was InGaZn) 2.86 -0.28 -0.04", "O 121 (InGa2Zn, was InGa2) 2.90 0.73 0.61", "O 129 (GaZn2) 2.95 -0.46 -0.26", "O 160 (InGaZn, was In2GaZn) 3.02 -0.22 -0.41", "O 84 (GaZn3, was GaZn2) 3.02 -0.45 0.18", "O 164 (Ga2Zn2) 3.13 0.60 -0.24", "Ga 33 (5 O) 3.50 -0.08 -0.06", "O 107 (InGaZn3) 3.64 -0.04 -0.27", "Ga 40 (5 O, was 6 O) 3.73 -0.07 -0.10", "Ga 50 (4 O) 3.75 0.80 0.28", "O 112 (In2Ga2) 3.77 0.20 -0.03", "In 1 (6 O, was 5 O) 3.80 -0.21 -0.54", "Ga 35 (4 O) 3.96 0.19 0.04", "O 170 (Ga2Zn2) 3.98 0.39 -0.13"]}, "initial-state_shifts_in_r²SCAN_of_the_cell's_98_O_other_than_a_hydroxyl's": {"mean_change_from_the_perfect_film_of_the_10_within_4_Å_eV": -0.08, "greatest_eV": {"here": 1.22, "at_the_same_sites_in_the_perfect_film": 0.84}, "number_over_+0.8_eV": {"here": 2, "at_the_same_sites_in_the_perfect_film": 1}}, "rough_addition_to_the_shifts_beside_the_defect_if_it_were_alone,_with_no_background_or_free_carriers,_as_a_point_charge_in_the_film's_calculated_static_permittivity_eV": -0.22, "mean_seconds_for_one_hole_on_16_vCPUs,_with_the_last_two_starting_from_r²SCAN's_orbitals": {"the start in PBEsol": 281, "r²SCAN": 521, "LAK": 542, "HSE06": 2886}, "run_times": ["r²SCAN ground state, with core levels and field gradients, in VASP, 2 runs (171 to 172 atoms): 722 to 1,100 s each on 16 vCPUs (AMD EPYC, Intel Xeon).", "single points with a core hole in r²SCAN, then LAK, then HSE06, in VASP, 3 runs (172 atoms): 3,967 to 4,518 s each on 16 vCPUs (AMD EPYC, Intel Xeon).", "LAK ground state, with core levels and field gradients, in VASP (172 atoms): 859 s on 16 vCPUs (AMD EPYC).", "HSE06 ground state, with core levels and field gradients, in VASP (172 atoms): 2,860 s on 16 vCPUs (Intel Xeon)."]}